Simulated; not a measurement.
{"formula": "NaLiZnH4", "space_group": "Cmcm", "property": "effective masses", "method": {"name": "r²SCAN without spin–orbit coupling or phonons, as the bare bands' conductivity masses, averaged over each edge's carriers at 300 K", "program": "The DFT code and BoltzTraP2 26.3.1", "known_error": "In our tests against HSE06 with spin–orbit coupling, r²SCAN's mean masses were 8% off for the electrons of 12 semiconductors and 13% off for the holes of nine, which were mostly too light."}, "notes": ["A carrier's mass is the harmonic mean over directions.", "The distance to the next band is the least at one k-point, among the states within 0.1 eV of the edge.", "Coordinates of k are in the reciprocal axes of the conventional cell.", "The remaining notes are on the crystal's structure and ground state.", "The gap in r²SCAN is typically 20 to 30% too narrow, by our tests."], "caution": "Some of these results are doubtful; see the notes after them.", "structure": {"cell": {"a": 5.812, "b": 8.837, "c": 6.234}, "sites": [["Na", "4a", 0, 0, 0], ["Li", "4c", 0, 0.3502, 0.25], ["Zn", "4c", 0, 0.6421, 0.25], ["H", "8f", 0, 0.2589, 0.5305], ["H", "8g", 0.2179, 0.5196, 0.25]], "relaxed_in": "r²SCAN", "starting_structure": "a calculated one from the Alexandria database"}, "values": {"electron_mass_mₑ": 0.63, "electron_masses_by_direction_mₑ": {"along c": 0.47, "along b": 0.75, "along a": 0.78}, "electron_density_of_states_mass_mₑ": 0.91, "effective_density_of_conduction_states_at_300_K_per_cm3": 2.2e+19, "conduction_bottom_at": "zone-boundary point k = (0, 1, 0)", "distance_to_the_next_conduction_band_eV": 0.19, "hole_mass_mₑ": 1.4, "hole_masses_by_direction_mₑ": {"along a": 1.2, "along c": 1.2, "along b": 1.9}, "hole_density_of_states_mass_mₑ": 1.8, "effective_density_of_valence_states_at_300_K_per_cm3": 6.1e+19, "valence_top_at": "Γ", "distance_to_the_next_valence_band_eV": 0.0}, "ground_state": {"method": "r²SCAN", "program": "dft", "energy_above_hull_meV_per_atom": 22, "magnetic_order": "none"}, "notes_on_the_results": {"notes": ["HSE06 puts the conduction bottom at Γ, so the electrons' masses may differ from these."]}, "run_times": {"this_property": ["r²SCAN single point with band energies (14 atoms, 60 k-points, bands at 69 k-points): 13 s on 4 vCPUs (Intel Xeon).", "r²SCAN single point with band energies, 5 runs (14 atoms, 60 k-points): from 8 s (bands at 104 k-points) to 17 s (bands at 320 k-points) on 16 vCPUs (Intel Xeon), summing to 55 s.", "BoltzTraP2, band interpolation and Boltzmann transport (14 atoms, 4 bands, 677 irreducible k-points): 25 s on 4 vCPUs (Intel Xeon).", "Together these used 17 vCPU-minutes."]}}